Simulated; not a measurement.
{"formula": "K3NaU2S6", "space_group": "C2/m", "property": "orbital make-up of the electronic states", "method": {"name": "r²SCAN+rVV10, with Löwdin's projections of the states", "program": "our DFT code", "known_error": "In our tests on 61 crystals, our DFT code and VASP agreed within 0.05 eV on a centre and 1 point on a share nine times in ten, but another choice of orbitals often changes a share by 10 to 60% of itself, and typically moves a centre by 0.1 eV, or by 0.3 for an early metal's d and 0.7 for a metal's p."}, "notes": ["Our DFT code projects the states on free atoms' orbitals, made orthogonal by Löwdin's method, and our own script averages over energy, so counts and shares are approximate.", "A shell's centre is the mean energy of the middle 80% of its filled states, over all its element's atoms, and its marks are the means around their 10% and 90% points. Its count includes its share of the bonds, so a formally empty shell has one too.", "Energies are from the Fermi level, and states are counted down to −12 eV, or −17 for K 3p, U 6d and S 3p. A shell may have gaps between its marks, so its centre is a mean and needn't be a level. Weight in a distant band can pull a mark far out, and the centre too.", "In reality the 5f states of U are much changed by spin–orbit coupling and by correlation, which are left out, so their figures are only a rough guide.", "Densities of states are of both spins, and are converged to about 5%, except beside narrow peaks and in dips. Those at the Fermi level are averaged over about 0.1 eV, so beside a steep edge they take in its tail.", "The empty d shell of K isn't projected on, though those of Ca, Sr and Ba are. So the other atoms' figures take in part of that weight, and can read up to about a fifth higher than they would beside one of those three.", "The rest of the states lies in shells that aren't named, such as most elements' outer s, or in no orbital, as between the atoms. Most metals' empty p shells aren't projected on, so their neighbours' counts and shares take in part of that weight.", "The d shell of U is wide enough to take in part of the neighbours' states, so its weight in the filled states and at the Fermi level can be too high.", "The remaining notes are on the crystal's structure and ground state.", "A partly filled 5f shell has several states in r²SCAN, and a calculation can end in one that is up to 0.1 eV per atom above the lowest, with another gap and another ranking of the magnetic orders.", "The ground state's moments on uranium are the spins alone, without the orbital moments that spin–orbit coupling brings. The real moments on uranium, and their order, may be quite different, or they may vanish.", "r²SCAN puts the filled 5f levels of uranium too high and the empty ones too low, which can close a gap, and then makes its magnetic order unreliable.", "The ground state's two gaps alone don't show whether spin–orbit coupling has inverted the bands.", "r²SCAN+rVV10 can give a metal moments that are too large, or that the real one lacks, and can choose the wrong order."], "caution": "The crystal's structure or ground state is in some doubt; see the notes after the results.", "values": {"filled_shells": {"K 3p": {"electrons_per_atom": 6.0, "centre_eV": -14.44, "lower_mark_eV": -14.6, "upper_mark_eV": -14.2}, "U 6d": {"electrons_per_atom": 2.4, "centre_eV": null, "lower_mark_eV": null, "upper_mark_eV": -2.8}, "U 5f": {"electrons_per_atom": 2.9, "centre_eV": -1.19, "lower_mark_eV": -2.9, "upper_mark_eV": -0.3}, "S 3p": {"electrons_per_atom": 4.7, "centre_eV": -3.07, "lower_mark_eV": -4.2, "upper_mark_eV": -2.3}}, "states_at_the_fermi_level_per_eV_per_atom": 0.16, "mean_states_per_eV_per_atom_in_ranges_from_the_fermi_level": {"−1.5 to 0 eV": 0.22, "−0.3 to 0 eV": 0.2, "0 to 0.3 eV": 0.2, "0 to 1.5 eV": 0.74}, "shares_at_the_fermi_level_percent": {"U 5f": 81, "S 3p": 10, "U 6d": 6, "the rest": 3}, "states_at_the_fermi_level_per_eV_per_atom_of_its_element": {"U 6d": 0.053, "U 5f": 0.76, "S 3p": 0.032}}, "structure": {"cell": {"a": 7.078, "b": 12.249, "c": 7.603, "beta": 107.99}, "sites": [["K", "2a", 0, 0, 0], ["K", "4g", 0, 0.3428, 0], ["Na", "2d", 0, 0.5, 0.5], ["U", "4h", 0, 0.1674, 0.5], ["S", "4i", 0.2115, 0, 0.7028], ["S", "8j", 0.2481, 0.3209, 0.7068]], "relaxed_in": "r²SCAN+rVV10", "starting_structure": "a calculated one from the Alexandria database"}, "ground_state": {"method": "r²SCAN+rVV10", "program": "our DFT code", "energy_above_hull_meV_per_atom": 0, "magnetic_order": "ferromagnetic", "kind_of_order_is_decided_in_this_method": false}, "notes_on_the_results": {"notes": ["Part of U 6d lies far down, among the s bands, which pull its lower mark down to −12.8 eV, and can pull its centre too, which comes out at −5.09 eV, so neither is given as a value.", "Within 1.5 eV of the Fermi level the density of states, per eV and atom and averaged over about 0.1 eV, is highest (2.59) at +1.40 eV. Unaveraged, it is under 0.002, as in a gap or a very light band, from about −2.07 to −0.93 eV.", "The remaining notes are on the crystal's structure and ground state.", "The magnetic order is undecided, since the lowest states are too close to rank with confidence.", "The magnetic order is in doubt, since the runs that ranked the orders may have filled the orbitals differently.", "The ground state's bands, in r²SCAN+rVV10, touch or overlap only slightly, and that functional can close a real gap."]}, "run_times": {"this_property": ["Our DFT code, r²SCAN+rVV10 single point with density of states (12 atoms, 180 k-points, 1,089-point k-mesh for the density of states, spin-polarised): 3.0 min on 16 vCPUs (Intel Xeon)."]}}